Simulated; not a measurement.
{"film": "amorphous InGaZnO₄ of low density (5.24 g/cm³)", "defect": "one added F", "series": "Added F atoms in amorphous InGaZnO₄ of low density (5.24 g/cm³), from site to site", "method": "Plane-wave PAW DFT in our DFT code, at the one k-point (¼, ¼, ¼) and at the film's own fixed lattice. r²SCAN found the structures, with the middle of a smooth cutoff at 330 eV in the searches and then at 540 eV. HSE06, DD-PBE0 and HISS are single points at those structures, at 510 eV. DD-PBE0 has 1/ε∞ = 0.307 of exact exchange, by the film's calculated ε∞, and HISS is a double range-separated hybrid. An even number of electrons was relaxed without spin, and then tested for a lower magnetic state in r²SCAN, but not in the hybrids. \"HSE06, relaxed\" is no single point, but has each structure converged again in HSE06. At each charge DFT relaxed starting structures about the site. Where a first round of those gave a form of the wanted sort, with an even number of electrons, a learned potential proposed more. The lowest form of that sort was taken, which needn't be the lowest in the cell. Where hops were searched, it then settled, step by step, into any lower minimum that it reaches with its charge kept, either over less than 0.2 eV or, if that minimum is no hop away, by a way no higher than its lowest hop. The film wasn't annealed about it. Only the ion F⁻ was searched, between the film's atoms or in the place of an O that it pushes out. The first starts lay within about 3.5 Å of the chosen O, and were followed wherever they relaxed to. A formation energy has the Fermi level at the same method's conduction edge, counts F from ½F₂ at rest, and has Kumagai and Oba's correction for a charge's images. The edges are from a 2×2×2 mesh through Γ. Electrons that spread over more than a quarter of the atoms are the band's, and give no value. Atoms' charges and spins, lengths and harmonic wavenumbers are r²SCAN's, the last with all but the defect's own atoms held. A free energy adds the ideal gases, those atoms' modes and an O₂'s spin states, less the chosen O's three modes for each O of the film that those atoms include or replace, and no other change in the film's vibrations or edges. To see whether the glass itself had relaxed, each of r²SCAN's forms was undone and relaxed, which can miss a gain. A form one hop away wasn't, and may include one. It's the end of a hop that was recorded, and others may end lower. In, Ga and Zn count as bonded to O, F or N within 2.65, 2.35 and 2.5 Å, and to Cl within 0.35 more. Two anions are bonded within 2.1 Å, or 2.3 with Cl. A metal's count of O leaves out an added O₂. Its bond to O is broken or made if it passes that length by 0.15 Å on both sides. Coordinates are in Å from the middle of the defect's anions, or from the O that has most of a lone hole, as are a form's distances to the chosen site and to other forms. The film's change leaves out any atom that is added or taken out, with its bonds.", "film's_making": "The film is modelled by 8 cubic, periodic and stoichiometric cells of 168 atoms, with no surface and no hydrogen of their own. A learned potential cooled each from a melt, at 10 K/ps from 1,900 to 700 K, in a swollen box that it then released, which left it less dense, with wider voids. r²SCAN relaxed the cells to zero pressure, though a cube keeps a shear stress of about 1 GPa, and aged them: it put a vacancy (neutral, and +2) or a proton at each O, or a hydride beside each metal atom, relaxed, undid that and relaxed again, and kept any form that was over 0.04 eV lower with no O–O or metal–metal bond. A wider search can still find lower ones. A sputtered or ALD film isn't made so, and its structure may differ.", "known_errors": "At 30 sites of ten such defects in three compositions, r²SCAN's search was repeated with up to twice the starts and other random shakes. Of their 55 forms, 51 kept their energy within 0.05 eV. The other four differed by 0.3 to 0.5 eV (20 to 35% of r²SCAN's mean gap), two each way, so a search can miss a lower form. In cells four times as large, relaxed again in r²SCAN at the lower cutoff and with no new search, 55 formation energies moved by 0.13 eV, and 39 levels by 0.12 (root mean squares; both about 9% of that gap). Those of charged added O, of two holes and of two trapped electrons moved by up to 0.5. At the same structures, 16 r²SCAN levels differed in VASP by 0.04 eV, and 47 formation energies by 0.08 (root mean squares; 3 and 6% of that gap).", "lab_check": "No energy or level of this defect in an amorphous film was compared with a measurement, so those and their trends with composition are unchecked. In crystals, the enthalpies of making ZnF₂ and GaF₃ from their metals' oxides and F₂, with O₂ given off, were compared with measured ones, at 298 K and with r²SCAN's harmonic modes. HSE06's were 2.5% off (0.05 eV for each F; a root mean square), within our bar of 0.2 eV, r²SCAN's and DD-PBE0's 3%, and HISS's 6%. HSE06's gap of amorphous InGaZnO₄ is 21% under measured ones, and DD-PBE0's and HISS's are 8 to 9% over.", "cell": {"atoms": "In24 Ga24 Zn24 O96", "side_Å": 13.34, "film's_density_g/cm³": 5.24}, "site": "cell 8, site 117, an O that was chosen at random, apart from its cell's others", "cell's_gap_eV": {"r²SCAN": 1.46, "HSE06": 2.59, "DD-PBE0": 3.84, "HISS": 3.47, "HSE06, relaxed": 2.65}, "calculated_static_permittivity_in_the_correction": 10.0, "charges": [{"charge": "−1", "starting_structures": "45", "it_is": "a fluoride ion", "its_anions": [{"atom": "F", "its_metals_(and_how_many_O_each_has)": "Zn at 1.96 Å (3 O), Zn at 2.01 Å (3 O)", "Bader_charge_e": -0.78}], "from_the_chosen_site_Å": 3.76, "film's_change": {"furthest_move": "O by 0.80 Å", "move_over_0.5_Å": "2 O, 3 Zn and 1 In", "bonds_broken": "1 In–O and 1 Zn–O", "bonds_made": "2 In–O and 1 Ga–O"}, "atoms_within_3.5_Å_xyz": "F 0.00 0.00 0.00; Zn 0.52 -1.06 1.56; Zn -1.00 1.24 -1.23; O -1.28 -2.49 -0.70; O 0.25 2.31 1.99; O 0.90 -0.63 -2.93; O -1.94 -0.10 -2.46; O -0.61 -0.40 3.06; O 2.38 -0.52 2.02; O -3.02 -0.55 0.96; In -0.85 -1.79 -2.65; Zn 1.63 1.16 2.68; O -2.47 2.26 -0.50; O 0.00 2.34 -2.50; Ga 0.06 -3.47 0.15; O 0.21 -2.94 1.88; Ga -2.34 -0.07 2.60", "its_own_atoms'_wavenumbers_cm⁻¹": [401, 170, 154], "formation_energy_eV": {"r²SCAN": -3.52, "HSE06": -3.56, "DD-PBE0": -4.09, "HISS": -4.04, "HSE06, relaxed": -3.6}, "of_which_the_images'_correction_in_r²SCAN_eV": 0.11, "to_add_for_a_free_energy_eV": {"against": "1 bar of F₂"}}], "notes": ["At charge −1, this is the form into which it settled while its hops were searched, 0.08 eV under the first search's lowest in r²SCAN."], "note_on_the_runs": "A run of rough relaxations has up to four, with the time of all and the steps of the longest.", "run_times": ["rough r²SCAN relaxations of a search, in our DFT code, 14 runs (168 to 169 atoms): 194 to 2,700 s each on 4 vCPUs (AMD EPYC, Intel Xeon).", "relaxations with a learned potential, and not DFT (169 atoms): 6 s on one shared H100.", "r²SCAN relaxation and single point, in our DFT code, 5 runs (168 to 169 atoms): 256 to 881 s each on 8 vCPUs (AMD EPYC, Intel Xeon).", "single points in HSE06, DD-PBE0, HISS, with the search for lower states, in our DFT code, 2 runs (169 atoms): 42 to 58 s each on one H100.", "HSE06 relaxation and single point, in our DFT code, 2 runs (169 atoms): 26 to 30 s each on one H100.", "r²SCAN force constants by finite differences, in our DFT code, 3 runs (168 to 169 atoms): 238 to 389 s each on 8 vCPUs (AMD EPYC, Intel Xeon).", "the molecule F₂ in each method, with its modes, in our DFT code (2 atoms): 117 s on 8 vCPUs (AMD EPYC).", "rough r²SCAN relaxations of a search, in our DFT code (168 atoms): 48 s on 8 vCPUs (AMD EPYC).", "single points in HSE06, DD-PBE0, HISS, with the search for lower states, in our DFT code (168 atoms): 45 s on one H200.", "HSE06 relaxation and single point, in our DFT code (168 atoms): 22 s on one H200.", "single points in r²SCAN, HSE06, DD-PBE0, HISS, with the search for lower states, in our DFT code (168 atoms): 135 s on one H200.", "single points in HSE06, with the search for lower states, in our DFT code (168 atoms): 37 s on one H200."]}